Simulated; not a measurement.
{"material": "amorphous SiO₂/largely crystalline HfO₂ with an oxide layer of 75% Lu and 25% Al", "family": "dipole layers between amorphous silica and largely crystalline hafnia", "design": {"dopant": "Al", "codopant": "Lu", "share": 75}, "added_cations_1e14_per_cm2": {"Al": 1.81, "Lu": 5.44}, "method": "Learned potentials made this structure. NEP89 quenched the two films, and PET-MAD relaxed them, and then, with every mass set to 25 u, melted the middle of the stack at 5000 K, held it at 3200 K for 4.5 ps, cooled it to 1400 K in 9 ps and then to 100 K, and relaxed it. r²SCAN at 500 eV (PAW, Γ point, dipole correction) then relaxed it for up to 12 steps, towards 0.12 eV/Å. Atoms tagged 0 stayed where the potentials put them, and those tagged 2 moved as one body. The undoped stacks' and crystalline oxides' values were calculated beforehand in the DFT code, with the same PAW files. A threshold shift is the vacuum step of a blank, which is the same stack with a layer of HfO₂, less this stack's.", "check_against_measurements": "This method missed its check: for six elements, differences between mean shifts were 0.32 V off, where 0.25 was allowed and predicting no change gives 0.44. That supports a large change's direction, and not its size. The other quantities are unchecked. Measured with Al alone, in other stacks: +40 mV for each 10¹⁴/cm² (Suarez-Segovia et al., IEEE Electron Device Letters), and +0.12 V for 0.56 nm of its oxide (Zheng et al., IEEE Transactions on Electron Devices, 2022). No measured shift was compared for Lu.", "limits": "There is no silicon channel, gate metal or fixed charge, and the layer was put at the interface by hand. The potentials have no explicit long-range electrostatics. PET-MAD's energies favour large dipoles more than r²SCAN's do, so it probably exaggerates differences between layers. The slab's free faces can set its gap. The melt's height is fixed by an assumed volume for each oxide, which the added thickness mostly repeats.", "note": "This is one small glass. Its step scatters from glass to glass by 0.6 to 1.2 V, depending on the layer, so only the mean of many is a prediction. A state's shares are as the DFT code divides it among the atoms, and another division would give other shares.", "zero_of_the_shifts": "The blank only adds HfO₂ to HfO₂, which should shift nothing, yet its vacuum step lies 0.26 ± 0.05 V from that of the stack with no layer, for an unknown cause. So the zero of these shifts is unsure by about that much, and those from the blank were mostly more negative than the measured ones. This layer's mean shift is negative from the blank and positive from the stack with no layer, so the calculation doesn't show which way it moves a threshold.", "threshold_shift_of_all_cells_V": {"mean": -0.116, "standard_error": 0.075, "cells": 128, "mean_from_the_stack_with_no_layer": 0.149}, "r2SCAN": {"vacuum_step_hafnia_less_silica_eV": -2.17, "slab_gap_eV": 3.997, "highest_filled_state_shares": {"Si": 0.03, "O": 0.91, "Hf": 0.01, "Al": 0.0, "Lu": 0.05}, "lowest_empty_state_shares": {"Si": 0.0, "O": 0.4, "Hf": 0.6, "Al": 0.0, "Lu": 0.0}, "threshold_shift_V": 0.929, "largest_force_left_eV_per_angstrom": 0.217, "dopants": {"Al": {"effective_coordination_number": 3.94, "oxygen_bond_angstrom": 1.763, "share_of_its_oxygens_on_Si": 0.29, "share_of_its_oxygens_on_Hf": 0.43}, "Lu": {"effective_coordination_number": 5.44, "oxygen_bond_angstrom": 2.224, "share_of_its_oxygens_on_Si": 0.36, "share_of_its_oxygens_on_Hf": 0.6}}, "Si_O_Si_bridges": 43, "oxygens_on_one_Si": 10, "O_O_bonds": 0}, "structure_from_the_learned_potentials": {"cell_angstrom": [10.5, 10.5, 29.0], "elements": "Si Si O O O O Si Si O Si Si Si O O Si O O O O O Si Si Si O Si Si O O Si Si O Si O O O O O Si Si O O O O O O O O O O O Si O Si O O O Si O O O Si O O O O O O O O Si Si O O O O O Hf Hf Hf O O O Hf O O O O O Hf O Hf O Hf O O O O Hf O O Hf O Hf Hf Hf O O Hf Hf O Hf O O O O O Hf O O O O O Hf Hf Hf O Hf O Hf O O O O O O Hf O O O O O Hf O Hf Al O Al O O O O Lu Lu O Lu Lu Lu O O O Lu O O O", "tags": "11101110100010000010101010011111000100001110011001001010010111100110010111211111121212222121212112221222111211222212111221212112221111222222112111111111111111111111", "positions_angstrom": [[0.221, 0.481, 11.19], [8.226, 0.979, 9.278], [2.137, 5.808, 9.679], [2.651, 1.291, 7.28], [0.209, 9.826, 12.29], [7.143, 9.194, 12.569], [3.852, 7.891, 12.253], [8.625, 1.405, 6.171], [5.484, 5.255, 13.261], [2.862, 2.906, 7.211], [1.826, 6.92, 8.564], [10.411, 3.842, 6.121], [3.144, 6.371, 12.426], [6.499, 3.457, 7.444], [7.624, 4.631, 7.488], [4.256, 3.054, 6.289], [7.015, 5.874, 6.664], [8.949, 10.359, 5.748], [7.497, 8.006, 10.223], [7.37, 8.236, 5.623], [7.402, 9.294, 14.172], [3.783, 0.12, 7.318], [2.716, 4.334, 10.06], [3.461, 9.398, 6.287], [6.896, 7.854, 11.71], [7.291, 8.768, 8.829], [8.755, 1.414, 7.814], [2.628, 2.656, 16.406], [5.969, 0.844, 15.583], [8.016, 3.904, 10.318], [7.105, 0.363, 14.536], [4.017, 4.941, 12.644], [2.096, 7.242, 5.418], [6.136, 8.044, 7.939], [7.091, 1.838, 5.685], [0.124, 1.899, 12.007], [9.135, 4.276, 7.034], [0.604, 6.722, 5.905], [6.324, 7.329, 6.475], [3.176, 3.6, 8.669], [1.538, 3.666, 10.918], [9.442, 0.39, 10.172], [7.694, 2.35, 9.951], [7.843, 4.937, 9.052], [9.776, 2.42, 5.539], [6.502, 8.358, 15.108], [1.561, 8.391, 9.204], [1.421, 3.504, 6.704], [3.222, 7.095, 7.74], [9.157, 9.819, 16.954], [3.409, 7.758, 6.262], [8.639, 8.682, 7.87], [7.057, 5.122, 12.817], [4.869, 7.239, 5.754], [3.144, 8.873, 11.194], [10.0, 7.893, 5.64], [8.78, 8.806, 6.221], [1.594, 0.298, 10.28], [7.026, 10.352, 9.077], [6.936, 4.306, 11.43], [0.238, 3.524, 11.882], [5.305, 7.584, 11.617], [3.291, 4.259, 13.92], [5.224, 0.85, 7.093], [3.758, 9.966, 8.779], [7.923, 4.421, 13.93], [3.969, 4.34, 11.127], [0.204, 5.249, 5.284], [0.657, 6.54, 7.522], [2.538, 9.54, 9.846], [5.748, 2.313, 6.572], [9.486, 4.061, 10.982], [6.209, 9.613, 19.911], [4.528, 0.182, 15.315], [7.842, 2.49, 23.71], [6.203, 2.476, 20.095], [7.492, 5.881, 18.134], [4.93, 3.988, 19.481], [5.002, 7.83, 19.574], [0.572, 5.677, 15.996], [3.435, 2.507, 20.033], [2.592, 5.994, 23.704], [9.975, 7.67, 19.6], [10.284, 2.492, 23.653], [8.962, 8.933, 14.441], [7.844, 5.988, 23.705], [2.586, 9.493, 23.708], [10.238, 7.745, 21.696], [8.989, 7.742, 23.283], [5.022, 2.307, 18.078], [6.402, 9.489, 22.183], [0.571, 2.469, 20.016], [8.99, 0.739, 23.285], [8.787, 6.01, 19.811], [7.515, 4.236, 21.894], [3.305, 4.446, 18.273], [8.908, 9.414, 19.839], [3.736, 0.741, 23.283], [4.988, 0.74, 21.698], [7.517, 0.737, 21.897], [2.119, 2.593, 18.396], [4.989, 7.739, 21.696], [3.736, 7.742, 23.28], [3.738, 4.242, 23.285], [10.013, 0.638, 19.567], [8.571, 7.687, 18.06], [0.858, 5.988, 19.997], [1.152, 5.994, 22.177], [7.583, 9.502, 18.237], [5.903, 5.926, 19.923], [6.402, 5.988, 22.182], [7.516, 7.741, 21.895], [4.988, 4.24, 21.7], [10.24, 0.741, 21.697], [0.891, 9.502, 19.965], [10.285, 5.994, 23.65], [1.927, 5.904, 17.612], [5.999, 2.473, 15.716], [3.768, 9.474, 19.85], [2.266, 7.745, 21.889], [2.267, 0.744, 21.892], [8.862, 2.3, 16.261], [6.401, 2.487, 22.183], [7.14, 2.488, 17.651], [1.15, 9.494, 22.178], [8.363, 3.933, 18.53], [4.647, 0.895, 19.574], [10.28, 9.494, 23.652], [1.153, 2.493, 22.18], [2.591, 2.493, 23.709], [8.261, 1.149, 18.793], [6.005, 4.506, 17.641], [0.339, 4.314, 13.328], [8.439, 5.778, 16.384], [5.027, 9.489, 23.651], [8.989, 4.238, 23.28], [5.033, 2.489, 23.657], [5.035, 5.993, 23.656], [7.838, 9.49, 23.716], [2.267, 4.243, 21.894], [2.964, 0.641, 18.227], [10.037, 4.367, 19.629], [10.239, 4.239, 21.695], [2.315, 9.109, 18.523], [9.87, 0.821, 16.388], [0.779, 7.901, 14.504], [0.107, 9.43, 13.946], [0.521, 1.098, 17.784], [3.769, 8.391, 13.76], [0.518, 0.296, 15.089], [0.733, 7.67, 17.925], [1.76, 5.999, 14.262], [2.537, 0.572, 15.927], [2.76, 9.071, 16.607], [4.488, 8.183, 15.67], [9.427, 4.187, 15.262], [4.302, 3.924, 16.056], [3.264, 6.092, 16.028], [6.076, 7.847, 17.891], [6.479, 0.381, 17.11], [9.73, 7.601, 16.124], [3.264, 7.26, 18.683], [0.777, 4.182, 18.07], [7.606, 6.622, 12.48]]}, "structure_after_r2SCAN": {"cell_angstrom": [10.5, 10.5, 29.0], "elements": "Si Si O O O O Si Si O Si Si Si O O Si O O O O O Si Si Si O Si Si O O Si Si O Si O O O O O Si Si O O O O O O O O O O O Si O Si O O O Si O O O Si O O O O O O O O Si Si O O O O O Hf Hf Hf O O O Hf O O O O O Hf O Hf O Hf O O O O Hf O O Hf O Hf Hf Hf O O Hf Hf O Hf O O O O O Hf O O O O O Hf Hf Hf O Hf O Hf O O O O O O Hf O O O O O Hf O Hf Al O Al O O O O Lu Lu O Lu Lu Lu O O O Lu O O O", "tags": "11101110100010000010101010011111000100001110011001001010010111100110010111211111121212222121212112221222111211222212111221212112221111222222112111111111111111111111", "positions_angstrom": [[0.23, 0.466, 11.067], [8.193, 0.988, 9.257], [2.085, 5.804, 9.679], [2.651, 1.291, 7.28], [0.244, 9.733, 12.066], [6.768, 9.116, 12.471], [3.873, 7.88, 12.133], [8.625, 1.405, 6.171], [5.389, 5.233, 13.251], [2.862, 2.906, 7.211], [1.826, 6.92, 8.564], [10.411, 3.842, 6.121], [3.08, 6.41, 12.377], [6.499, 3.457, 7.444], [7.624, 4.631, 7.488], [4.256, 3.054, 6.289], [7.015, 5.874, 6.664], [8.949, 10.359, 5.748], [7.526, 7.986, 10.206], [7.37, 8.236, 5.623], [7.197, 9.349, 14.011], [3.783, 0.12, 7.318], [2.672, 4.332, 10.026], [3.461, 9.398, 6.287], [6.767, 7.767, 11.602], [7.291, 8.768, 8.829], [8.755, 1.414, 7.814], [2.219, 2.672, 16.076], [5.74, 1.05, 15.151], [7.939, 3.875, 10.285], [6.93, 0.44, 14.238], [3.943, 4.964, 12.559], [2.096, 7.242, 5.418], [6.136, 8.044, 7.939], [7.091, 1.838, 5.685], [0.129, 1.835, 11.962], [9.135, 4.276, 7.034], [0.604, 6.722, 5.905], [6.324, 7.329, 6.475], [3.176, 3.6, 8.669], [1.488, 3.644, 10.86], [9.422, 0.408, 10.115], [7.604, 2.332, 9.921], [7.843, 4.937, 9.052], [9.776, 2.42, 5.539], [6.46, 8.501, 15.161], [1.557, 8.392, 9.197], [1.421, 3.504, 6.704], [3.222, 7.095, 7.74], [8.837, 9.825, 16.601], [3.409, 7.758, 6.262], [8.639, 8.682, 7.87], [6.948, 5.079, 12.737], [4.869, 7.239, 5.754], [3.13, 8.934, 11.18], [10.0, 7.893, 5.64], [8.78, 8.806, 6.221], [1.598, 0.35, 10.161], [7.026, 10.352, 9.077], [6.807, 4.311, 11.333], [0.181, 3.453, 11.802], [5.211, 7.398, 11.342], [3.13, 4.227, 13.731], [5.224, 0.85, 7.093], [3.758, 9.966, 8.779], [7.864, 4.308, 13.746], [3.937, 4.371, 11.058], [0.204, 5.249, 5.284], [0.657, 6.54, 7.522], [2.528, 9.557, 9.81], [5.748, 2.313, 6.572], [9.411, 3.981, 10.945], [5.821, 9.591, 19.474], [4.252, 0.804, 14.655], [7.449, 2.484, 23.316], [5.826, 2.461, 19.689], [7.136, 5.904, 17.809], [4.553, 4.005, 19.114], [4.608, 7.84, 19.221], [0.296, 5.723, 15.725], [3.079, 2.455, 19.664], [2.199, 5.988, 23.31], [9.618, 7.713, 19.192], [9.891, 2.487, 23.259], [8.773, 8.963, 14.091], [7.451, 5.982, 23.311], [2.192, 9.488, 23.314], [9.845, 7.739, 21.302], [8.596, 7.736, 22.889], [4.645, 2.385, 17.657], [6.009, 9.484, 21.789], [0.191, 2.471, 19.65], [8.596, 0.733, 22.891], [8.456, 6.036, 19.444], [7.122, 4.23, 21.5], [2.886, 4.432, 18.019], [8.508, 9.396, 19.437], [3.343, 0.735, 22.889], [4.595, 0.734, 21.304], [7.124, 0.731, 21.503], [1.738, 2.56, 18.047], [4.596, 7.733, 21.302], [3.343, 7.737, 22.886], [3.345, 4.236, 22.891], [9.62, 0.603, 19.204], [8.207, 7.696, 17.672], [0.523, 5.988, 19.558], [0.759, 5.989, 21.783], [7.199, 9.509, 17.75], [5.533, 5.939, 19.606], [6.009, 5.983, 21.788], [7.123, 7.735, 21.501], [4.595, 4.234, 21.306], [9.846, 0.735, 21.303], [0.528, 9.495, 19.584], [9.892, 5.988, 23.256], [1.572, 5.896, 17.344], [5.94, 2.651, 15.42], [3.368, 9.494, 19.471], [1.873, 7.739, 21.495], [1.874, 0.738, 21.498], [8.648, 2.255, 16.027], [6.008, 2.481, 21.789], [6.83, 2.502, 17.344], [0.756, 9.488, 21.784], [7.976, 3.925, 18.25], [4.295, 0.899, 19.154], [9.887, 9.488, 23.259], [0.76, 2.487, 21.786], [2.198, 2.488, 23.315], [7.859, 1.09, 18.43], [5.613, 4.593, 17.328], [0.244, 4.246, 13.237], [8.165, 5.714, 16.126], [4.634, 9.484, 23.257], [8.596, 4.232, 22.887], [4.64, 2.484, 23.263], [4.642, 5.988, 23.262], [7.444, 9.484, 23.322], [1.874, 4.237, 21.5], [2.668, 0.663, 17.798], [9.675, 4.365, 19.245], [9.846, 4.233, 21.301], [1.978, 9.165, 18.084], [9.627, 0.781, 16.063], [0.596, 7.868, 14.268], [-0.051, 9.38, 13.69], [0.206, 1.016, 17.503], [4.026, 8.391, 13.623], [0.308, 0.256, 14.814], [0.408, 7.75, 17.52], [1.521, 5.935, 14.004], [2.385, 0.613, 15.488], [2.808, 9.127, 16.255], [4.372, 7.869, 15.584], [9.304, 4.123, 15.145], [4.012, 3.837, 15.786], [3.001, 6.03, 15.788], [5.692, 7.712, 17.539], [6.048, 0.433, 16.7], [9.386, 7.57, 15.768], [2.888, 7.288, 18.326], [0.362, 4.142, 17.663], [7.491, 6.594, 12.452]]}, "run_times": ["melt and quench of 2 cells with the learned potential PET-MAD, 64 runs (164 atoms): 2,341 to 5,345 s each on 4 vCPUs (AMD EPYC, Intel Xeon).", "r²SCAN relaxation, 128 runs (164 atoms): 129 to 1,800 s each on 16 vCPUs (AMD EPYC, Intel Xeon).", "HSE06 single point, 4 runs (164 atoms): 453 to 1,175 s each on 16 vCPUs (AMD EPYC, Intel Xeon)."]}